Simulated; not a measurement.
{"material": "amorphous Al₀.₉Mg₀.₁O₁.₄₅ on monolayer MoSe₂", "family": "amorphous insulators on monolayer channels", "design": {"channel": "MoSe2", "host": "Al", "guest": "Mg", "share": 0.1, "nitrogen": 0}, "what": "one periodic stack of amorphous Al₀.₉Mg₀.₁O₁.₄₅ and monolayer MoSe₂, with two interfaces", "formula": "Al54Mg6Mo12H8O91Se24", "method": "A stack is periodic, with one perfect trigonal prismatic sheet of 12 formula units between the two faces of a film of the insulator. The film was melted and quenched alone by the learned potential PET-MAD, with every mass set to 25 u, and four hydrogens on each face, which extra anions balance (two H₂O in an oxide). Restraints kept it within 21 Å, the anions apart, and each hydrogen on an anion near its face. That potential, with D3's dispersion, laid the sheet on the film and set the stack's height. Then r²SCAN+rVV10 relaxed its atoms for up to about eight steps at Γ, and r²SCAN at one other k-point lined up the sheet and the film's middle by the potentials at their atoms. The insulator's edges are medians over 6 cells of the glass alone, which PET-MAD quenched and r²SCAN relaxed. They are from PBE0 with 1/ε∞ of exact exchange, in one snapshot of PET-MAD's zero-point and 300 K vibrations. The sheet is cut from the 2H crystal, as r²SCAN+rVV10 relaxes that. Its edges are the free sheet's in HSE06, each moved as spin–orbit coupling moves r²SCAN's. The code is our DFT code, but for the crystal, the spin–orbit shifts and the glass's ε∞, which are VASP's.", "check_against_measurements": {"summary": "This method failed its check, against 20 barriers for holes by photoemission on MoS₂ and WS₂ of one or more layers. A change of insulator was 1.31 eV off (root mean square), where 0.5 was allowed and predicting no change gives 1.28. The values were 1.0 eV off, and the worst, one each of TiO₂ and ZnO, 2.5 eV. Three changes of channel on silica were 0.95 eV off, against 0.57. Six conduction edges by internal photoemission were from 0.4 eV too low to 1.4 eV too high. These figures are from before hydrogen was tethered to the anions in the melt. The channel's gap, which the barrier for electrons subtracts, is unchecked, as are the density, the permittivity and the bonds.", "properties": {}}, "caveats": ["The barriers rest on the dipoles of the film's faces, which the potential and the assumed amount of hydrogen set, and the standard errors leave that out. The potential feels no long-range field, and nothing keeps a film unpolarised. So a stack's barriers are for the film's middle, between faces whose own can differ by 2 eV. An insulator that is grown on a sheet may meet it quite differently, and its screening of the sheet's gap isn't included.", "A stack has a gap if r²SCAN gives it over 0.3 eV at its one k-point. The others are averaged in, and the mean is unsound if they are the majority.", "By our own rule, a cell is partly crystallised if its cations' strongest Bragg peak is over half a perfect crystal's. Glassy ones have 0.15 to 0.4 of it, and some lie between.", "The hybrid's gaps of these glasses can miss those of real films by about 2 eV either way. Silica's is 9.9 eV against a measured 8.9 (Afanas'ev and Stesmans, 2000).", "The quick quench leaves defects in some films, such as molecules of water, or silicon with under four anions."], "this_stack": {"electron_barrier_ev": 2.689, "hole_barrier_ev": 2.597, "r2scan_gap_at_one_k_point_ev": 1.7}, "mean_of_all_stacks": {"electron_barrier_ev": 1.892, "hole_barrier_ev": 3.392, "percent_with_a_gap": 100.0}, "partly_crystallised": false, "strongest_bragg_peak_of_the_cations": 0.178, "closest_pair_across_without_hydrogen": {"atoms": "Se–Mg", "angstrom": 2.82}, "hydrogens_on_no_anion": 0, "oxygens_with_two_or_more_hydrogens": 0, "quench_ps": 14.4, "structure_from_learned_potential": {"lattice_angstrom": [[11.46, 0.0, 0.0], [-5.73, 9.924, 0.0], [0.0, 0.0, 25.455]], "sites_fractional": [["Mo", 0.1725, 0.6298, 0.0515], ["Se", 0.8402, 0.2988, 0.988], ["Se", 0.8394, 0.2987, 0.1171], ["Mo", 0.3403, 0.9642, 0.051], ["Se", 0.006, 0.6298, 0.986], ["Se", 0.0067, 0.6317, 0.1165], ["Mo", 0.1742, 0.1302, 0.051], ["Se", 0.8397, 0.7975, 0.9875], ["Se", 0.8401, 0.7942, 0.1151], ["Mo", 0.3384, 0.4627, 0.0526], ["Se", 0.0058, 0.131, 0.9866], ["Se", 0.0091, 0.1321, 0.1158], ["Mo", 0.5049, 0.7954, 0.0528], ["Se", 0.1731, 0.4633, 0.9867], ["Se", 0.1723, 0.4649, 0.1171], ["Mo", 0.5067, 0.2974, 0.0514], ["Se", 0.1741, 0.9642, 0.9854], ["Se", 0.1745, 0.964, 0.1161], ["Mo", 0.6694, 0.6284, 0.052], ["Se", 0.3398, 0.2979, 0.9863], ["Se", 0.3403, 0.2955, 0.1166], ["Mo", 0.8396, 0.9647, 0.0519], ["Se", 0.5023, 0.6284, 0.9881], ["Se", 0.5054, 0.6297, 0.1182], ["Mo", 0.6729, 0.1317, 0.0523], ["Se", 0.3401, 0.796, 0.9867], ["Se", 0.3382, 0.7974, 0.1167], ["Mo", 0.8387, 0.4649, 0.0519], ["Se", 0.5076, 0.1309, 0.9863], ["Se", 0.5054, 0.1305, 0.1165], ["Mo", 0.0094, 0.798, 0.0509], ["Se", 0.6723, 0.4648, 0.9864], ["Se", 0.6714, 0.4638, 0.117], ["Mo", 0.007, 0.2986, 0.0521], ["Se", 0.6712, 0.9625, 0.9878], ["Se", 0.6719, 0.9643, 0.1174], ["Al", 0.4298, 0.7674, 0.6663], ["O", 0.6934, 0.3768, 0.559], ["O", 0.1337, 0.8751, 0.4232], ["O", 0.8687, 0.7929, 0.3084], ["O", 0.6873, 0.8113, 0.232], ["Al", 0.5693, 0.7996, 0.492], ["Al", 0.566, 0.1852, 0.4169], ["Al", 0.3788, 0.2873, 0.3739], ["Al", 0.6282, 0.0538, 0.8369], ["O", 0.9206, 0.8937, 0.4827], ["O", 0.0204, 0.9728, 0.2231], ["Al", 0.553, 0.3531, 0.5998], ["O", 0.2018, 0.0852, 0.4938], ["O", 0.306, 0.2543, 0.7383], ["O", 0.942, 0.362, 0.5363], ["Al", 0.1269, 0.6386, 0.6785], ["O", 0.001, 0.4067, 0.8569], ["O", 0.1612, 0.0383, 0.6738], ["Al", 0.6852, 0.46, 0.7135], ["O", 0.5096, 0.1119, 0.8302], ["O", 0.3631, 0.5859, 0.4127], ["Al", 0.8417, 0.2516, 0.3925], ["Al", 0.0614, 0.182, 0.3624], ["O", 0.7358, 0.9498, 0.3303], ["O", 0.5152, 0.2438, 0.3625], ["O", 0.9455, 0.6259, 0.5733], ["Al", 0.1241, 0.023, 0.433], ["Al", 0.1709, 0.7055, 0.8007], ["O", 0.9805, 0.1314, 0.5217], ["O", 0.2206, 0.3565, 0.4987], ["Al", 0.7135, 0.8054, 0.2969], ["O", 0.3532, 0.4596, 0.6], ["Al", 0.5811, 0.9667, 0.3522], ["O", 0.571, 0.2346, 0.2495], ["Al", 0.8617, 0.2724, 0.8178], ["O", 0.2283, 0.3453, 0.8173], ["Al", 0.0241, 0.5365, 0.5409], ["Al", 0.1526, 0.179, 0.7005], ["O", 0.6841, 0.3333, 0.451], ["O", 0.2438, 0.0783, 0.8313], ["Al", 0.6841, 0.6849, 0.8327], ["O", 0.2526, 0.6046, 0.8028], ["O", 0.1888, 0.6834, 0.4108], ["O", 0.4184, 0.8482, 0.6064], ["O", 0.1829, 0.1832, 0.5836], ["O", 0.8743, 0.1977, 0.4531], ["Al", 0.4352, 0.1723, 0.7051], ["Al", 0.9746, 0.3188, 0.6965], ["O", 0.5288, 0.0919, 0.6707], ["O", 0.4569, 0.1001, 0.4678], ["O", 0.1438, 0.7884, 0.6458], ["Al", 0.8689, 0.0355, 0.4693], ["O", 0.9, 0.1199, 0.2355], ["O", 0.7908, 0.6293, 0.4056], ["O", 0.5357, 0.6645, 0.79], ["O", 0.1041, 0.2879, 0.6734], ["Al", 0.5725, 0.3344, 0.3018], ["O", 0.0467, 0.0966, 0.7584], ["O", 0.6326, 0.7185, 0.4497], ["O", 0.641, 0.7464, 0.8879], ["O", 0.3234, 0.8487, 0.8165], ["O", 0.8086, 0.1963, 0.6787], ["Mg", 0.8401, 0.9407, 0.1987], ["O", 0.5433, 0.7064, 0.656], ["O", 0.4098, 0.2317, 0.6427], ["O", 0.7748, 0.1415, 0.8771], ["Al", 0.481, 0.0235, 0.6045], ["Al", 0.367, 0.7572, 0.4094], ["O", 0.6666, 0.1224, 0.3896], ["Al", 0.2572, 0.9492, 0.3662], ["O", 0.0775, 0.9331, 0.5803], ["O", 0.4344, 0.3003, 0.541], ["O", 0.9267, 0.2102, 0.3419], ["O", 0.2014, 0.7941, 0.5293], ["O", 0.1541, 0.7335, 0.7352], ["O", 0.6432, 0.1379, 0.5822], ["O", 0.9012, 0.4202, 0.3812], ["Al", 0.1415, 0.7574, 0.4634], ["Mg", 0.6963, 0.0195, 0.7192], ["O", 0.6389, 0.0691, 0.2888], ["Al", 0.2509, 0.4259, 0.434], ["O", 0.7195, 0.4825, 0.3058], ["O", 0.0213, 0.676, 0.8278], ["Al", 0.2035, 0.1846, 0.7985], ["O", 0.2747, 0.6281, 0.6726], ["O", 0.3206, 0.0139, 0.7373], ["O", 0.5657, 0.2989, 0.7465], ["O", 0.8344, 0.8117, 0.8051], ["O", 0.4912, 0.7007, 0.5494], ["O", 0.7372, 0.5904, 0.4982], ["Al", 0.8087, 0.0986, 0.2929], ["O", 0.1595, 0.8956, 0.311], ["Al", 0.1321, 0.426, 0.8137], ["O", 0.3981, 0.9235, 0.3729], ["O", 0.6747, 0.3685, 0.6553], ["Mg", 0.4323, 0.4388, 0.7718], ["O", 0.4899, 0.3632, 0.8335], ["O", 0.5206, 0.8011, 0.3779], ["Al", 0.7665, 0.6289, 0.337], ["Al", 0.0659, 0.0479, 0.539], ["Al", 0.4292, 0.7594, 0.7954], ["O", 0.0697, 0.0895, 0.3096], ["Al", 0.1546, 0.8865, 0.7071], ["Al", 0.0622, 0.1378, 0.2441], ["O", 0.8414, 0.5619, 0.7384], ["O", 0.4989, 0.8338, 0.7301], ["O", 0.2644, 0.1068, 0.3875], ["Al", 0.6937, 0.2248, 0.6442], ["Al", 0.6652, 0.4742, 0.4413], ["Al", 0.0921, 0.7916, 0.5813], ["O", 0.0035, 0.0727, 0.4165], ["Al", 0.0362, 0.5222, 0.4183], ["O", 0.5931, 0.5467, 0.7203], ["O", 0.9946, 0.3385, 0.7656], ["O", 0.6276, 0.5424, 0.5974], ["O", 0.5029, 0.4425, 0.4137], ["O", 0.7532, 0.3397, 0.8303], ["O", 0.4162, 0.3404, 0.3052], ["O", 0.7583, 0.5838, 0.8378], ["Al", 0.0225, 0.2957, 0.4956], ["O", 0.6235, 0.6572, 0.3356], ["Al", 0.8994, 0.69, 0.7861], ["Al", 0.5132, 0.605, 0.5991], ["O", 0.408, 0.791, 0.4798], ["O", 0.005, 0.5921, 0.4765], ["Mg", 0.7384, 0.2598, 0.5185], ["Al", 0.9134, 0.9245, 0.7534], ["O", 0.7624, 0.884, 0.7185], ["Al", 0.3368, 0.735, 0.5463], ["O", 0.188, 0.5801, 0.5646], ["O", 0.3524, 0.0446, 0.5749], ["Al", 0.3377, 0.0088, 0.8076], ["Al", 0.3705, 0.1329, 0.5132], ["Al", 0.7675, 0.5494, 0.56], ["Al", 0.0331, 0.9189, 0.2885], ["O", 0.2276, 0.311, 0.383], ["O", 0.7061, 0.955, 0.4926], ["O", 0.207, 0.2907, 0.2341], ["O", 0.0211, 0.4695, 0.6623], ["Al", 0.5315, 0.6444, 0.3925], ["Mg", 0.8839, 0.5104, 0.8592], ["Al", 0.6149, 0.715, 0.7206], ["Al", 0.2473, 0.0898, 0.6136], ["Al", 0.3008, 0.3336, 0.5526], ["O", 0.0014, 0.8382, 0.7399], ["Al", 0.7948, 0.7362, 0.4593], ["O", 0.739, 0.116, 0.7839], ["O", 0.0956, 0.4182, 0.4414], ["O", 0.5492, 0.8772, 0.8436], ["Mg", 0.1927, 0.4643, 0.6284], ["Al", 0.5893, 0.2898, 0.8145], ["H", 0.2107, 0.3577, 0.2108], ["H", 0.6062, 0.1277, 0.2731], ["H", 0.3532, 0.3363, 0.2786], ["H", 0.6352, 0.2828, 0.2222], ["H", 0.7123, 0.7879, 0.9133], ["H", 0.7847, 0.1831, 0.911], ["H", 0.4491, 0.3507, 0.8675], ["H", 0.5956, 0.8357, 0.8652]]}, "structure_after_r2scan": {"lattice_angstrom": [[11.46, 0.0, 0.0], [-5.73, 9.924, 0.0], [0.0, 0.0, 25.455]], "sites_fractional": [["Mo", 0.1771, 0.6132, 0.0495], ["Se", 0.8448, 0.2826, 0.9861], ["Se", 0.8444, 0.2821, 0.1157], ["Mo", 0.3443, 0.9467, 0.0493], ["Se", 0.0105, 0.614, 0.9841], ["Se", 0.0118, 0.6149, 0.1151], ["Mo", 0.1785, 0.1126, 0.0493], ["Se", 0.8443, 0.7802, 0.9853], ["Se", 0.8441, 0.7779, 0.1145], ["Mo", 0.3436, 0.446, 0.0503], ["Se", 0.0107, 0.1139, 0.9844], ["Se", 0.0139, 0.116, 0.1141], ["Mo", 0.5097, 0.7781, 0.0502], ["Se", 0.1777, 0.4465, 0.9842], ["Se", 0.1774, 0.4477, 0.1153], ["Mo", 0.5111, 0.2799, 0.0493], ["Se", 0.1784, 0.9469, 0.9835], ["Se", 0.1792, 0.9473, 0.1152], ["Mo", 0.6748, 0.6124, 0.0499], ["Se", 0.3443, 0.2804, 0.9841], ["Se", 0.3449, 0.2788, 0.115], ["Mo", 0.8441, 0.9476, 0.05], ["Se", 0.5077, 0.611, 0.9848], ["Se", 0.5096, 0.6123, 0.1163], ["Mo", 0.6776, 0.1149, 0.0504], ["Se", 0.3443, 0.7791, 0.9841], ["Se", 0.3432, 0.7797, 0.1149], ["Mo", 0.8439, 0.4488, 0.0502], ["Se", 0.5118, 0.1135, 0.984], ["Se", 0.5098, 0.1134, 0.115], ["Mo", 0.0131, 0.7817, 0.0496], ["Se", 0.6773, 0.4478, 0.9841], ["Se", 0.676, 0.4463, 0.1153], ["Mo", 0.0113, 0.2814, 0.0499], ["Se", 0.6764, 0.9473, 0.9856], ["Se", 0.6752, 0.947, 0.1152], ["Al", 0.4323, 0.7746, 0.6667], ["O", 0.7043, 0.3853, 0.5597], ["O", 0.1252, 0.8708, 0.4258], ["O", 0.8578, 0.7831, 0.3081], ["O", 0.6806, 0.8041, 0.231], ["Al", 0.5666, 0.7973, 0.4925], ["Al", 0.5548, 0.1766, 0.4186], ["Al", 0.3657, 0.2768, 0.3766], ["Al", 0.6282, 0.0642, 0.8343], ["O", 0.9143, 0.8889, 0.4685], ["O", 0.0153, 0.9673, 0.2246], ["Al", 0.5663, 0.364, 0.6005], ["O", 0.1928, 0.0791, 0.4983], ["O", 0.2953, 0.2842, 0.7447], ["O", 0.9477, 0.363, 0.5408], ["Al", 0.1289, 0.6511, 0.6792], ["O", 0.9961, 0.4224, 0.8574], ["O", 0.1719, 0.0573, 0.675], ["Al", 0.7053, 0.4726, 0.713], ["O", 0.5097, 0.1239, 0.8309], ["O", 0.358, 0.5875, 0.4127], ["Al", 0.8355, 0.2499, 0.3952], ["Al", 0.0583, 0.1852, 0.3631], ["O", 0.7294, 0.9455, 0.3299], ["O", 0.502, 0.2307, 0.363], ["O", 0.948, 0.629, 0.5749], ["Al", 0.0996, 0.01, 0.4386], ["Al", 0.1746, 0.7175, 0.8015], ["O", 0.9792, 0.1294, 0.5237], ["O", 0.2224, 0.3568, 0.4998], ["Al", 0.7065, 0.8016, 0.2962], ["O", 0.3582, 0.4651, 0.6019], ["Al", 0.5731, 0.9694, 0.3514], ["O", 0.5507, 0.2188, 0.2493], ["Al", 0.861, 0.2839, 0.8171], ["O", 0.1965, 0.3332, 0.8343], ["Al", 0.0252, 0.5374, 0.5448], ["Al", 0.154, 0.1939, 0.7034], ["O", 0.6758, 0.326, 0.4517], ["O", 0.2441, 0.0899, 0.8291], ["Al", 0.6879, 0.6944, 0.8307], ["O", 0.2547, 0.614, 0.8045], ["O", 0.1831, 0.6826, 0.4127], ["O", 0.4229, 0.8545, 0.606], ["O", 0.1941, 0.1934, 0.5876], ["O", 0.8634, 0.1998, 0.4583], ["Al", 0.4704, 0.1787, 0.705], ["Al", 0.9807, 0.3319, 0.6972], ["O", 0.549, 0.0982, 0.6696], ["O", 0.4484, 0.0938, 0.4707], ["O", 0.147, 0.8016, 0.6458], ["Al", 0.8669, 0.035, 0.4705], ["O", 0.8932, 0.1132, 0.2359], ["O", 0.77, 0.612, 0.4029], ["O", 0.5427, 0.6732, 0.7872], ["O", 0.1071, 0.2998, 0.6729], ["Al", 0.5547, 0.3198, 0.302], ["O", 0.0436, 0.106, 0.7587], ["O", 0.6228, 0.7159, 0.4466], ["O", 0.6547, 0.7631, 0.8866], ["O", 0.3269, 0.8619, 0.8167], ["O", 0.8206, 0.2053, 0.6759], ["Mg", 0.8361, 0.9327, 0.1991], ["O", 0.5444, 0.7112, 0.6569], ["O", 0.433, 0.2519, 0.6491], ["O", 0.7803, 0.146, 0.8725], ["Al", 0.4882, 0.0289, 0.6032], ["Al", 0.3603, 0.7611, 0.4102], ["O", 0.6605, 0.1188, 0.3912], ["Al", 0.2466, 0.9497, 0.3699], ["O", 0.0328, 0.9136, 0.5786], ["O", 0.4363, 0.2992, 0.5448], ["O", 0.9189, 0.2081, 0.3435], ["O", 0.2008, 0.8022, 0.531], ["O", 0.1624, 0.7494, 0.7358], ["O", 0.6473, 0.1435, 0.579], ["O", 0.8982, 0.4193, 0.3837], ["Al", 0.1354, 0.7557, 0.4661], ["Mg", 0.6981, 0.0315, 0.7163], ["O", 0.6344, 0.0689, 0.2891], ["Al", 0.2517, 0.425, 0.4344], ["O", 0.7005, 0.4707, 0.3019], ["O", 0.0261, 0.693, 0.8285], ["Al", 0.1946, 0.1981, 0.8027], ["O", 0.2759, 0.6382, 0.673], ["O", 0.3359, 0.0317, 0.7358], ["O", 0.5723, 0.3166, 0.7485], ["O", 0.8385, 0.8208, 0.803], ["O", 0.491, 0.7018, 0.5499], ["O", 0.7321, 0.5899, 0.4966], ["Al", 0.8043, 0.0963, 0.2939], ["O", 0.1526, 0.8936, 0.3136], ["Al", 0.1297, 0.4345, 0.8182], ["O", 0.3906, 0.9275, 0.3757], ["O", 0.6877, 0.3729, 0.6567], ["Mg", 0.4601, 0.4465, 0.7655], ["O", 0.492, 0.3783, 0.836], ["O", 0.508, 0.8021, 0.374], ["Al", 0.7499, 0.616, 0.3345], ["Al", 0.0718, 0.06, 0.5476], ["Al", 0.4312, 0.7682, 0.7939], ["O", 0.0573, 0.0836, 0.3114], ["Al", 0.1621, 0.9013, 0.7063], ["Al", 0.0554, 0.132, 0.2452], ["O", 0.8616, 0.5716, 0.7382], ["O", 0.4995, 0.8449, 0.7297], ["O", 0.2471, 0.1013, 0.3922], ["Al", 0.7129, 0.2365, 0.6387], ["Al", 0.6504, 0.4632, 0.4426], ["Al", 0.087, 0.8006, 0.582], ["O", 0.0051, 0.092, 0.4204], ["Al", 0.0343, 0.5194, 0.4208], ["O", 0.6175, 0.564, 0.7177], ["O", 0.9969, 0.349, 0.7668], ["O", 0.6333, 0.549, 0.5972], ["O", 0.4825, 0.4166, 0.4201], ["O", 0.7511, 0.3478, 0.8333], ["O", 0.4012, 0.3267, 0.307], ["O", 0.7582, 0.5899, 0.8328], ["Al", 0.0211, 0.2945, 0.4975], ["O", 0.611, 0.6519, 0.334], ["Al", 0.9069, 0.7029, 0.7842], ["Al", 0.5177, 0.6111, 0.5999], ["O", 0.4075, 0.7936, 0.4802], ["O", 0.004, 0.588, 0.4797], ["Mg", 0.7456, 0.2643, 0.5159], ["Al", 0.9162, 0.9351, 0.7517], ["O", 0.7657, 0.8957, 0.7171], ["Al", 0.3363, 0.7416, 0.5467], ["O", 0.1921, 0.5866, 0.5655], ["O", 0.3527, 0.0522, 0.5807], ["Al", 0.3394, 0.0211, 0.8072], ["Al", 0.3628, 0.1296, 0.5153], ["Al", 0.7739, 0.5588, 0.5583], ["Al", 0.0246, 0.9132, 0.2907], ["O", 0.224, 0.3151, 0.3809], ["O", 0.7059, 0.9497, 0.4946], ["O", 0.1991, 0.2838, 0.2325], ["O", 0.0232, 0.4817, 0.663], ["Al", 0.5233, 0.6566, 0.3891], ["Mg", 0.8869, 0.5228, 0.8572], ["Al", 0.6249, 0.7253, 0.7193], ["Al", 0.2793, 0.1264, 0.6213], ["Al", 0.3081, 0.3429, 0.5532], ["O", 0.0072, 0.8516, 0.7382], ["Al", 0.7838, 0.7285, 0.4536], ["O", 0.7328, 0.1328, 0.78], ["O", 0.0935, 0.4141, 0.4427], ["O", 0.5534, 0.887, 0.8413], ["Mg", 0.1968, 0.4742, 0.6289], ["Al", 0.5895, 0.3027, 0.8178], ["H", 0.1973, 0.3572, 0.2152], ["H", 0.5985, 0.124, 0.272], ["H", 0.3409, 0.3302, 0.281], ["H", 0.6134, 0.2702, 0.222], ["H", 0.736, 0.8201, 0.9059], ["H", 0.7947, 0.1849, 0.9072], ["H", 0.4216, 0.3414, 0.862], ["H", 0.6023, 0.8484, 0.8624]]}, "definitions": "The barrier for holes is the channel's valence edge less the insulator's, and that for electrons is the insulator's conduction edge less the channel's. By our own rule, the glass's valence edge passes over one filled level for every 20 anions, which in oxides usually puts it 0.2 to 0.7 eV under the highest, and with nitrogen can put it further. Its conduction edge passes over up to as many empty levels that are spread over fewer than ten atoms.", "run_times": ["r²SCAN and HSE06 on the channel in our DFT code, 2 runs (3 to 12 atoms): 10 to 58 s each on 16 vCPUs (AMD EPYC).", "melt, quench and vibrations of the glass with PET-MAD, 6 runs (125 atoms): 3,907 to 4,171 s each on 4 vCPUs (AMD EPYC).", "r²SCAN relaxation of the glass in our DFT code, 6 runs (125 atoms): 93 to 195 s each on 16 vCPUs (AMD EPYC).", "levels of the glass in our DFT code, once with HSE06 and twice with dielectric-dependent PBE0, 6 runs (125 atoms): 194 to 330 s each on 16 vCPUs (AMD EPYC).", "melt and quench of the film with PET-MAD, 16 runs (159 atoms): 2,422 to 4,992 s each on 4 vCPUs (AMD EPYC).", "relaxation of the sheet on the film with PET-MAD and D3, 16 runs (195 atoms): 284 to 959 s each on 4 vCPUs (AMD EPYC, Intel Xeon).", "r²SCAN+rVV10 relaxation of the stack in our DFT code, 16 runs (195 atoms): 62 to 202 s each on 16 vCPUs (AMD EPYC, Intel Xeon)."]}